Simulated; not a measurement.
{"formula": "GaSCl", "space_group": "Pmn2_1", "property": "phonon spectrum", "method": {"name": "harmonic phonons by finite displacements in r²SCAN+rVV10", "program": "The DFT code for the forces and phonopy 4.13 for the interpolation, with our own scripts for the force constants and sums", "known_error": "In our tests of r²SCAN on insulators without moments, the highest optical frequency at Γ, without any longitudinal shift, was typically 1.3% from the measured one (91 crystals) and the entropy at 298 K 1.2% (62), with nine in ten within about 6 and 4%, but one soft polar mode was 30% too low."}, "notes": ["The force constants are from frozen waves at 9 distinct wavevectors, on a superlattice that is at least 12 Å across.", "The LO–TO splitting is from Born charges and ε∞ found by perturbation theory with r²SCAN.", "The optical frequencies at Γ are without the shift of the longitudinal modes.", "The sums over the modes are given whether or not the crystal survives to each temperature, and leave out anharmonicity and thermal expansion.", "An instability between the calculated wavevectors could be missed, as could a weak one to a uniform strain.", "The Debye temperature is that of a Debye spectrum with the same mean frequency, and can lie far from the usual one, which rests on the sound waves.", "The dispersion's lines are in the reciprocal axes of the conventional cell, and run from Γ up to the wave that doubles the primitive cell. A point with * is interpolated, which is least sure for the lowest branches, and can make a real mode imaginary. At ζ = 0 the longitudinal modes have their shift for that direction.", "Wavevectors q are in the reciprocal axes of the conventional cell.", "The remaining notes are on the crystal's structure and ground state.", "The gap in r²SCAN+rVV10 is typically 20 to 30% too narrow, by our tests."], "caution": "Some of these results are doubtful; see the notes after them.", "values": {"has_imaginary_modes": false, "highest_frequency_cm-1": 431, "optical_frequencies_at_gamma_cm-1": [70, 79, 86, 104, 105, 126, 166, 246, 313, 320, 333, 350, 357, 408, 422], "highest_longitudinal_frequency_at_gamma_cm-1": 431, "frequencies_at_zone_boundary_cm-1": {"q = (0, 1/2, 0)": [17, 29, 47, 63, 82, 88, 97, 105, 130, 162, 244, 313, 325, 333, 350, 359, 425, 430], "q = (0, 0, 1/2)": [59, 59, 64, 64, 88, 88, 95, 95, 135, 135, 288, 288, 323, 323, 370, 370, 421, 421], "q = (0, 1/2, 1/2)": [59, 59, 65, 65, 87, 87, 103, 103, 132, 132, 287, 287, 323, 323, 367, 367, 422, 422], "q = (1/2, 0, 1/2)": [62, 62, 84, 84, 115, 115, 132, 132, 177, 177, 287, 287, 342, 342, 363, 363, 404, 404], "q = (1/2, 0, 0)": [73, 73, 100, 100, 112, 112, 132, 132, 160, 160, 292, 292, 341, 341, 368, 368, 405, 405], "q = (1/2, 1/2, 1/2)": [74, 74, 88, 88, 110, 110, 132, 132, 172, 172, 287, 287, 341, 341, 363, 363, 406, 406], "q = (1/2, 1/2, 0)": [80, 80, 102, 102, 114, 114, 132, 132, 157, 157, 291, 291, 341, 341, 368, 368, 407, 407]}, "dispersion_cm-1": {"(ζ, 0, 0)": {"ζ = 0": [0, 0, 0, 70, 86, 93, 104, 105, 126, 166, 246, 320, 333, 350, 357, 375, 408, 422], "ζ = 1/8*": [18, 40, 60, 82, 87, 102, 107, 120, 123, 161, 246, 315, 341, 347, 356, 375, 407, 420], "ζ = 1/4*": [39, 72, 88, 97, 99, 105, 119, 134, 138, 157, 253, 309, 343, 346, 358, 375, 405, 414], "ζ = 3/8*": [59, 80, 98, 100, 106, 117, 124, 134, 151, 162, 271, 305, 341, 343, 363, 373, 404, 409], "ζ = 1/2": [73, 73, 100, 100, 112, 112, 132, 132, 160, 160, 292, 292, 341, 341, 368, 368, 405, 405]}, "(0, ζ, 0)": {"ζ = 0": [0, 0, 0, 70, 79, 86, 105, 107, 126, 166, 246, 313, 325, 333, 350, 361, 422, 431], "ζ = 1/8*": [6, 11, 17, 68, 80, 87, 105, 105, 127, 166, 246, 313, 325, 333, 350, 360, 422, 431], "ζ = 1/4*": [12, 20, 32, 66, 81, 87, 101, 105, 129, 164, 245, 313, 325, 333, 350, 360, 423, 430], "ζ = 3/8*": [15, 27, 43, 64, 82, 88, 98, 105, 130, 163, 245, 313, 325, 333, 350, 359, 424, 430], "ζ = 1/2": [17, 29, 47, 63, 82, 88, 97, 105, 130, 162, 244, 313, 325, 333, 350, 359, 425, 430]}, "(0, 0, ζ)": {"ζ = 0": [0, 0, 0, 70, 79, 89, 104, 105, 143, 166, 250, 313, 320, 333, 357, 381, 408, 430], "ζ = 1/8*": [20, 24, 31, 69, 77, 90, 103, 105, 138, 163, 254, 314, 318, 332, 358, 380, 409, 430], "ζ = 1/4*": [36, 46, 55, 67, 74, 93, 99, 104, 127, 156, 263, 310, 317, 330, 362, 378, 412, 428], "ζ = 3/8*": [48, 63, 64, 65, 74, 96, 96, 99, 124, 147, 275, 300, 320, 326, 366, 374, 416, 425], "ζ = 1/2": [59, 59, 64, 64, 88, 88, 95, 95, 135, 135, 288, 288, 323, 323, 370, 370, 421, 421]}}, "density_of_states": {"bin_width_cm-1": 25, "percent_of_modes": [0, 2, 10, 14, 14, 8, 7, 0, 0, 1, 3, 5, 3, 10, 11, 0, 11, 0]}, "mean_frequency_cm-1": 213, "mean_frequency_by_element_cm-1": {"Ga": 187, "S": 280, "Cl": 172}, "debye_temperature_of_the_mean_frequency_K": 408, "widest_gap_cm-1": 67, "branch_groups": [{"branches": 10, "range_cm-1": [0, 177], "kinetic_energy_percent": {"Cl": 46, "Ga": 40, "S": 14}}, {"branches": 6, "range_cm-1": [244, 381], "kinetic_energy_percent": {"S": 76, "Ga": 21}}, {"branches": 2, "range_cm-1": [404, 431], "kinetic_energy_percent": {"Cl": 64, "Ga": 34}}], "zero_point_energy_meV_per_atom": 39.6, "vibrational_free_energy_meV_per_atom": {"50 K": 39, "100 K": 35, "200 K": 17, "298 K": -10, "600 K": -136, "1000 K": -362}, "vibrational_entropy_J_per_K_mol_atoms": {"50 K": 4.0, "100 K": 11.1, "200 K": 22.7, "298 K": 31.2, "600 K": 47.6, "1000 K": 60.1}, "isochoric_heat_capacity_J_per_K_mol_atoms": {"50 K": 7.3, "100 K": 13.4, "200 K": 19.9, "298 K": 22.3, "600 K": 24.2, "1000 K": 24.7}, "isochoric_specific_heat_at_298_K_J_per_g_K": 0.488, "mean_on_site_force_constant_N_per_m": {"Ga": 206, "S": 167, "Cl": 98}, "rms_displacement_along_one_axis_at_298_K_Å": {"Ga": 0.11, "S": 0.107, "Cl": 0.149}, "rms_displacement_along_one_axis_at_0_K_Å": {"Ga": 0.046, "S": 0.051, "Cl": 0.065}, "rms_displacement_by_axis_at_298_K_Å": {"Ga": {"a": 0.099, "b": 0.124, "c": 0.106}, "S": {"a": 0.095, "b": 0.122, "c": 0.104}, "Cl": {"a": 0.16, "b": 0.142, "c": 0.145}}}, "structure": {"cell": {"a": 3.646, "b": 7.365, "c": 5.232}, "sites": [["Ga", "2a", 0, 0.1279, 0], ["S", "2a", 0, 0.8612, 0.2306], ["Cl", "2a", 0, 0.3653, 0.2337]], "relaxed_in": "r²SCAN+rVV10", "starting_structure": "a calculated one from the Alexandria database"}, "ground_state": {"method": "r²SCAN+rVV10", "program": "dft", "energy_above_hull_meV_per_atom": 0, "magnetic_order": "none"}, "notes_on_the_results": {"notes": ["The zone's boundary is listed only where a wave doubles the cell. The softest mode there has 55% of its kinetic energy on Ga, 25% on S and 20% on Cl, and moves the atoms mostly along a.", "The displacements are rough, since they rest on long waves that slide layers, chains or molecules past one another."]}, "run_times": {"this_property": ["r²SCAN+rVV10 single point, 15 runs (6 atoms, 128 k-points): 17 to 30 s each on 4 vCPUs (Intel Xeon), summing to 5.7 min.", "r²SCAN+rVV10 single point, 57 runs: from 6 s (12 atoms, 64 k-points) to 44 s (24 atoms, 32 k-points) on 16 vCPUs (Intel Xeon), summing to 13 min.", "r²SCAN DFPT permittivity and Born charges with their ground state (6 atoms, 105 k-points, further k-points of its own for the field's response): 57 s on 4 vCPUs (Intel Xeon).", "phonopy, phonon spectrum and thermal properties from given force constants (6 atoms): 2 s on 4 vCPUs (AMD EPYC).", "phonopy, phonon density of states from given force constants (6 atoms): 1 s on 4 vCPUs (AMD EPYC).", "phonopy, phonon dispersion from given force constants (6 atoms): 1 s on 4 vCPUs (AMD EPYC).", "Together these used 3.8 vCPU-hours."]}}